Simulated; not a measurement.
{"property": "formation energy and charge levels of a defect in a 2D semiconductor or insulator", "host": "monolayer ZrS₂ (1T)", "formula": "ZrS2", "defect": "Re on a site of Zr", "symbol": "Re_Zr", "series": ["Atoms on a site of Zr, in monolayer ZrS₂, with what is put in changing", "Monolayers with Re on the site of a cation, with the host changing"], "method": "Plane-wave PAW DFT in our DFT code, on a free-standing monolayer that repeats only in its plane, with no symmetry and no vibrations. r²SCAN+rVV10 made 62 rough relaxations in a cell of 36 sites at one k-point, from different sites, remade bonds, random moves and net spins, and from the lowest neutral shapes among 120 relaxations in the learned potential PET-MAD and in another. r²SCAN+rVV10 relaxed the lowest few at each charge in the main cell of 108 sites at Γ, and HSE06, which has no dispersion here, relaxed the lowest few of those, and each charge's shape at the next. r²SCAN+rVV10 also tried HSE06's lowest. rev-vdW-DF2 relaxed only r²SCAN+rVV10's lowest, or failing that HSE06's. Each of these three functionals has its own lattice, which is held. Forces were brought under 0.025 eV/Å. The charges from −2 to +2 were tried. The screened hybrid is a single point on HSE06's structure. It is r²SCAN with a share of exact exchange that follows the sheet's calculated screening, from 9% at short range to 100% at long range. Spin–orbit coupling is only in the values that name it, which are single points with any moment along the normal. Each listed charge's lowest state in the main cell was tested by our DFT code's search for lower electronic states. A charged cell is corrected to a lone defect by our own form of the dielectric-slab correction (after Komsa and others, Phys. Rev. X 4, 031044), with r²SCAN+rVV10's static polarisabilities and the far atoms' potentials.", "lab_check_and_known_error": "This kind missed its lab check for levels, sites and ionisation energies, and passed it for the type of doping. The levels were measured by tunnelling in Mo and W dichalcogenides on substrates, while these sheets are free, and are themselves uncertain by 0.1 to 0.35 eV. With spin–orbit shifts added, HSE06's one-electron levels missed 21 measured depths by 0.30 eV on average (14% of the gap, against a mark of 10%), mostly by being shallower, and ordered 87% of clearly different pairs rightly. Its charge transition levels missed 12 by 0.29 eV (15%), the screened hybrid's by 0.27 (14%), and both ordered only 55% rightly. HSE06 had the measured type of doping in 24 of 26 cases, and the site, shape or spin in 10 of 14, some of them measured on thicker crystals, and two hosts' ionisation energies missed by 3% on average. Before doubtful measurements were set aside those were 25 of 29, 10 of 15 and, for three hosts, 6%. No formation energy was checked against a measurement. In r²SCAN+rVV10, and mostly in Mo and W dichalcogenides, a cell about twice as large moved formation energies and levels by 0.02 eV on average (under 1% of the mean energy or gap), though a shallow carrier's can move by 0.2. In that functional VASP repeated 49 formation energies to 0.02 eV on average (0.7% of their mean size), and 99 levels to under 0.01 eV (0.3% of the gap). In 59 cases from across this kind, a search with three times the starts found an HSE06 state that was over 0.1 eV lower (4% of a typical gap) at 10 of 195 charges, by up to 0.85 eV, though at none in a Mo or W dichalcogenide.", "definitions": "A defect counts as named while its guests stay near their sites and no other atom leaves its own by most of a bond. Other defects of the same atoms, such as swaps, weren't searched in full. Charge transition levels are thermodynamic, between the lowest shapes and spins found at each charge, and include the weakly screened energy of charging a sheet in vacuum. Of the band gaps, only the screened hybrid's and G₀W₀'s have that energy too, so a level just beyond another method's edge (a negative depth) can be inside a free sheet's gap. The screened hybrid's depths can be a few tenths of an eV too large, as its gap is mostly wider than G₀W₀'s and lacks spin–orbit coupling. A substrate or a dielectric would narrow the gap, and make donors and acceptors shallower. A carrier spreads over the cell if its mean weight on the outer half of the atoms is over 60% of that on all. A charge that is only such a carrier isn't counted, and a method that doesn't hold a charge has no value for its levels. A defect that is positive at mid-gap acts as a donor, and one that is negative as an acceptor, while a neutral one may still be a deep trap. There two charges are given where a level lies within 0.1 eV, and a neutral defect's spread carrier counts as given up. The screening length is 2π times the in-plane polarisability. One-electron levels are Kohn–Sham eigenvalues above that method's valence band, aligned by the far atoms with no charge correction. They're among the ten bands on either side of the last filled one, less those that spread over the cell. Without spin or spin–orbit coupling each holds two electrons. HSE06's solid reservoirs have r²SCAN+rVV10's cells, which are scaled to its own minimum unless they hold layers, chains or molecules. In a limit that is rich in one of the host's elements, the monolayer sets the other's, and no further compound is considered. A method in which the monolayer is unstable against its elements has no such limits. Heights count from the bent sheet, and nearest atoms are in Å from the defect's middle, with z along the normal. Moments are Hirshfeld's. A small v is a vacancy.", "notes": ["HSE06 suits metals poorly, so its formation energies that rest on metallic Re are less sure, though the levels don't rest on that. In HSE06, r²SCAN+rVV10 and rev-vdW-DF2 that metal has a cohesion of about 6.8, 8.0 and 8.1 eV an atom.", "Re_Zr(+1) has its Re 0.02 Å from the site in r²SCAN+rVV10, from which rev-vdW-DF2 starts, against HSE06's 0.18.", "In HSE06 the charge +2 isn't listed as stable, since it's the lowest only at Fermi levels where the perfect sheet itself traps carriers, or within 0.05 eV of those.", "In the screened hybrid the charge +2 is stable over less than 0.15 eV, which is within the method's error."], "host_values": {"lattice_constants_Å": {"HSE06": [3.678], "r²SCAN+rVV10": [3.678], "rev-vdW-DF2": [3.664]}, "bonds_in_HSE06_Å": {"Zr–S": [2.56]}, "band_gap_eV": {"HSE06": 2.05, "screened hybrid": 2.86, "r²SCAN+rVV10": 1.54, "rev-vdW-DF2": 1.14, "r²SCAN+rVV10 with spin–orbit coupling": 1.49, "G₀W₀ from r²SCAN, on HSE06's structure": 2.77}, "valence_band_from_the_vacuum_eV": {"HSE06": -7.11, "screened hybrid": -7.51, "r²SCAN+rVV10": -6.8, "rev-vdW-DF2": -6.59, "r²SCAN+rVV10 with spin–orbit coupling": -6.76}, "static_screening_length_in_r²SCAN+rVV10_Å": 122.3, "carriers_trapped_by_the_perfect_sheet": {"about": "In the same cells and methods, the sheet with no defect was searched for a pair of holes or of electrons that traps itself, from joined atoms and broken bonds, and in HSE06 for a single carrier, from a few distortions. A positive depth means that they are lower trapped than in the band, and a negative one that the state is metastable. No barrier to trapping was calculated, and none of this was checked against a measurement.", "states": [{"carriers": "two holes", "structure_in_HSE06": "Of the host's atoms, these have drawn together: S–S from 3.68 to 2.08 Å. Of the host's atoms, these have drawn apart: S–Zr from 2.56 to 3.67 Å (×2). The sheet bends by 0.3 Å across the cell.", "transition": "(+2/0)", "above_the_valence_band_eV": {"HSE06": -0.04, "screened hybrid": 0.24, "r²SCAN+rVV10": -0.44}}]}, "formation_energy_eV_per_formula_unit": {"HSE06": -5.29, "r²SCAN+rVV10": -5.19, "rev-vdW-DF2": -4.7}}, "formation_energy_when_neutral_eV": {"from hcp Re and hcp Zr": {"HSE06": 4.69, "r²SCAN+rVV10": 4.96, "rev-vdW-DF2": 4.83}, "on the two limits": "They are lower bounds, since a guest's own compounds with the host's elements may form first, which can raise them by several eV.", "Zr-rich, with Re from hcp Re": {"HSE06": 4.69, "r²SCAN+rVV10": 4.96, "rev-vdW-DF2": 4.83}, "S-rich, with Re from hcp Re": {"HSE06": -0.61, "r²SCAN+rVV10": -0.23, "rev-vdW-DF2": 0.13}}, "charge_with_the_Fermi_level_at_mid_gap": {"HSE06": "0", "screened hybrid": "0", "r²SCAN+rVV10": "0", "rev-vdW-DF2": "0"}, "charges_stable_within_the_gap": {"HSE06": [1, 0, -1], "screened hybrid": [2, 1, 0, -1, -2]}, "charge_transition_levels": [{"transition": "(+2/+1)", "from_the_vacuum_eV": {"HSE06": -7.11, "screened hybrid": -7.11, "r²SCAN+rVV10": -6.98, "rev-vdW-DF2": -6.77, "r²SCAN+rVV10 with spin–orbit coupling": -7.0}, "above_the_valence_band_eV": {"HSE06": 0.0, "screened hybrid": 0.4, "r²SCAN+rVV10": -0.18, "rev-vdW-DF2": -0.17, "r²SCAN+rVV10 with spin–orbit coupling": -0.24}, "below_the_conduction_band_eV": {"HSE06": 2.05, "screened hybrid": 2.46, "r²SCAN+rVV10": 1.71, "rev-vdW-DF2": 1.31, "r²SCAN+rVV10 with spin–orbit coupling": 1.74}, "notes_on_the_results": {"caution": ["In HSE06 and the screened hybrid the perfect sheet's own level for trapped holes is deeper than this one or within 0.2 eV of it, so in this step the defect holds them little better, if at all."]}}, {"transition": "(+1/0)", "from_the_vacuum_eV": {"HSE06": -6.9, "screened hybrid": -6.89, "r²SCAN+rVV10": -6.7, "rev-vdW-DF2": -6.5, "r²SCAN+rVV10 with spin–orbit coupling": -6.67}, "above_the_valence_band_eV": {"HSE06": 0.21, "screened hybrid": 0.61, "r²SCAN+rVV10": 0.1, "rev-vdW-DF2": 0.09, "r²SCAN+rVV10 with spin–orbit coupling": 0.09}, "below_the_conduction_band_eV": {"HSE06": 1.84, "screened hybrid": 2.25, "r²SCAN+rVV10": 1.44, "rev-vdW-DF2": 1.05, "r²SCAN+rVV10 with spin–orbit coupling": 1.41}}, {"transition": "(0/-1)", "from_the_vacuum_eV": {"HSE06": -5.21, "screened hybrid": -5.24, "r²SCAN+rVV10": -5.28, "rev-vdW-DF2": -5.55, "r²SCAN+rVV10 with spin–orbit coupling": -5.28}, "above_the_valence_band_eV": {"HSE06": 1.89, "screened hybrid": 2.27, "r²SCAN+rVV10": 1.52, "rev-vdW-DF2": 1.05, "r²SCAN+rVV10 with spin–orbit coupling": 1.48}, "below_the_conduction_band_eV": {"HSE06": 0.16, "screened hybrid": 0.59, "r²SCAN+rVV10": 0.01, "rev-vdW-DF2": 0.09, "r²SCAN+rVV10 with spin–orbit coupling": 0.01}}, {"transition": "(-1/-2)", "from_the_vacuum_eV": {"HSE06": -4.85, "screened hybrid": -4.89, "r²SCAN+rVV10": -4.9, "rev-vdW-DF2": -5.16, "r²SCAN+rVV10 with spin–orbit coupling": -4.9}, "above_the_valence_band_eV": {"HSE06": 2.26, "screened hybrid": 2.62, "r²SCAN+rVV10": 1.9, "rev-vdW-DF2": 1.43, "r²SCAN+rVV10 with spin–orbit coupling": 1.86}, "below_the_conduction_band_eV": {"HSE06": -0.21, "screened hybrid": 0.24, "r²SCAN+rVV10": -0.37, "rev-vdW-DF2": -0.29, "r²SCAN+rVV10 with spin–orbit coupling": -0.36}}], "agreement_of_the_methods": "HSE06, r²SCAN+rVV10 and rev-vdW-DF2 agree on the sign of the formation energy from the elements, and span 0.27 eV, or 5% of the largest. HSE06, screened hybrid, r²SCAN+rVV10 and rev-vdW-DF2 agree on its charge at mid-gap. From the vacuum, the 4 functionals' (+2/+1) levels span 0.34 eV, or 17% of HSE06's gap. From the vacuum, the 4 functionals' (+1/0) levels span 0.40 eV, or 19% of HSE06's gap. From the vacuum, the 4 functionals' (0/-1) levels span 0.34 eV, or 17% of HSE06's gap. From the vacuum, the 4 functionals' (-1/-2) levels span 0.31 eV, or 15% of HSE06's gap.", "states": [{"charge": 2, "method": "HSE06", "net_spin_μB": 1, "structure": "One Re lies 0.37 Å along the normal and 0.29 Å sideways from a site of Zr, with 6 S at 2.15, 2.33 (×2), 2.39 (×2) and 2.84 Å and 4 Zr at 3.61 (×2) and 3.75 (×2) Å. Around a taken site of Zr, S–S has closed from 3.68 to 3.20 Å.", "largest_moments_μB": ["Re 0.77", "S 0.06", "S 0.06"], "Bader_charges_e": ["Re +1.52"], "one_electron_levels_in_the_gap_eV": {"HSE06": ["1.23 (×2): up, empty, 52% on S, 37% on Re, 11% on Zr", "1.51 (×2): down, empty, 47% on S, 38% on Re, 15% on Zr", "1.63: down, empty, 47% on Re, 38% on S, 15% on Zr"], "r²SCAN+rVV10 with spin–orbit coupling": ["0.03: filled", "0.61: empty", "0.66: empty", "0.86: empty", "0.99: empty", "1.13: empty"]}, "charge_correction_eV": 1.76, "nearest_atoms": ["Re 0.00 0.00 0.32", "S 1.53 -0.89 1.54", "S 1.37 1.05 -1.33", "S -0.22 -1.72 -1.33", "S -0.27 2.09 1.31", "S -1.95 -0.81 1.31", "S -1.93 1.12 -1.43", "Zr 3.57 0.22 -0.20", "Zr 1.60 -3.20 -0.21", "Zr -2.14 3.30 -0.22", "Zr -3.92 0.21 -0.22", "Zr 1.62 3.37 -0.05", "Zr -2.11 -3.08 -0.05"]}, {"charge": 1, "method": "HSE06", "net_spin_μB": 2, "structure": "One Re lies 0.13 Å along the normal and 0.12 Å sideways from a site of Zr, with 6 S at 2.28, 2.37, 2.40, 2.45 (×2) and 2.55 Å and 6 Zr at 3.62 (×2), 3.67 (×2), 3.74 and 3.77 Å.", "largest_moments_μB": ["Re 1.49", "S 0.10", "S 0.08", "S 0.06"], "Bader_charges_e": ["Re +1.52"], "one_electron_levels_in_the_gap_eV": {"HSE06": ["0.98: up, empty, 48% on S, 42% on Re, 10% on Zr", "1.61: down, empty, 43% on Re, 39% on S, 18% on Zr", "1.85: down, empty, 38% on S, 32% on Zr, 30% on Re", "1.91: down, empty, 38% on S, 32% on Re, 30% on Zr"], "r²SCAN+rVV10 with spin–orbit coupling": ["0.04: filled", "0.36: empty", "0.96: empty", "1.24: empty", "1.30: empty"]}, "charge_correction_eV": 0.44, "nearest_atoms": ["Re 0.00 0.00 -0.10", "S 1.64 0.93 -1.39", "S -0.12 -2.04 -1.30", "S -0.16 1.87 1.39", "S -1.82 -1.00 1.40", "S 1.62 -1.02 1.44", "S -1.81 0.94 -1.45", "Zr 3.60 -0.09 0.12", "Zr 1.72 3.17 0.13", "Zr -3.74 -0.06 -0.01", "Zr -1.96 -3.21 0.16", "Zr -1.96 3.11 -0.08", "Zr 1.75 -3.23 0.11"]}, {"charge": 0, "method": "HSE06", "net_spin_μB": 3, "structure": "One Re lies on a site of Zr, with 6 S at 2.45 Å and 6 Zr at 3.63 Å.", "largest_moments_μB": ["Re 2.18", "S 0.09", "S 0.09", "S 0.09", "S 0.09", "S 0.09", "S 0.09"], "Bader_charges_e": ["Re +1.41"], "one_electron_levels_in_the_gap_eV": {"HSE06": ["0.01 (×2): up, filled, 59% on S, 32% on Re, 9% on Zr", "1.98: down, empty, 49% on Zr, 39% on S, 12% on Re"], "r²SCAN+rVV10 with spin–orbit coupling": ["0.03: filled", "0.07: filled", "0.22: filled", "1.39: empty", "1.44: empty"]}, "nearest_atoms": ["Re 0.00 0.00 0.01", "S 1.74 1.00 -1.40", "S 0.00 -2.00 -1.41", "S -1.74 1.01 -1.41", "S 1.73 -1.00 1.42", "S -1.74 -1.00 1.42", "S 0.00 2.01 1.42", "Zr -1.81 3.14 0.01", "Zr 3.63 0.00 0.01", "Zr 1.81 -3.14 0.01", "Zr -1.82 -3.14 0.01", "Zr 1.81 3.15 0.01", "Zr -3.63 0.00 0.00"]}, {"charge": -1, "method": "HSE06", "net_spin_μB": 2, "structure": "One Re lies on a site of Zr, with 6 S at 2.46 (×2) and 2.49 (×4) Å and 6 Zr at 3.42, 3.44 and 3.62 (×4) Å.", "largest_moments_μB": ["Re 1.57", "S 0.09", "S 0.09"], "Bader_charges_e": ["Re +1.20"], "one_electron_levels_in_the_gap_eV": {"HSE06": ["0.27 (×2): up, filled, 46% on S, 44% on Re, 10% on Zr", "0.53: up, filled, 45% on Re, 42% on S, 13% on Zr", "1.16: down, filled, 43% on Re, 36% on S, 21% on Zr"], "r²SCAN+rVV10 with spin–orbit coupling": ["0.29: filled", "0.39: filled", "0.58: filled", "1.13: filled", "1.45: empty"]}, "charge_correction_eV": 0.44, "nearest_atoms": ["Re 0.00 0.00 0.00", "S 0.01 -2.02 -1.39", "S 0.01 2.02 1.40", "S 1.71 1.04 -1.48", "S 1.71 -1.04 1.48", "S -1.70 -1.04 1.49", "S -1.70 1.04 -1.48", "Zr -3.42 0.00 0.00", "Zr 3.44 0.00 0.00", "Zr -1.78 3.14 -0.04", "Zr -1.78 -3.14 0.04", "Zr 1.80 3.14 -0.04", "Zr 1.80 -3.14 0.05"]}, {"charge": -2, "method": "HSE06", "net_spin_μB": 1, "structure": "One Re lies 0.35 Å sideways from a site of Zr, with 6 S at 2.41 (×2), 2.44, 2.56 (×2) and 2.62 Å and 6 Zr at 3.09 (×2), 3.59 (×2), 3.82 and 3.84 Å.", "largest_moments_μB": ["Re 0.80", "S 0.06", "S 0.06"], "Bader_charges_e": ["Re +0.95"], "one_electron_levels_in_the_gap_eV": {"HSE06": ["0.57: up, filled, 47% on Re, 39% on S, 13% on Zr", "0.71: up, filled, 41% on Re, 40% on S, 19% on Zr", "0.74: up, filled, 43% on Re, 38% on S, 19% on Zr", "1.00 (×2): down, filled, 41% on Re, 36% on S, 24% on Zr"], "r²SCAN+rVV10 with spin–orbit coupling": ["0.56: filled", "0.65: filled", "0.75: filled", "0.91: filled", "1.03: filled", "1.45: empty"]}, "charge_correction_eV": 1.78, "nearest_atoms": ["Re 0.00 0.00 -0.03", "S -1.93 1.13 -1.39", "S -0.24 2.12 1.38", "S -1.95 -0.85 1.39", "S -0.32 -1.87 -1.52", "S 1.46 1.21 -1.52", "S 1.53 -0.88 1.66", "Zr 1.40 -2.75 0.04", "Zr 3.09 0.17 0.04", "Zr -3.82 0.17 -0.03", "Zr -2.06 3.25 -0.03", "Zr 1.49 3.26 -0.01", "Zr -2.08 -2.92 0.00"]}], "run_times": ["r²SCAN+rVV10 single point in our DFT code (36 atoms): 11 s on 4 vCPUs (AMD EPYC).", "r²SCAN+rVV10 rough relaxations of the search, up to eight in turn, in our DFT code, 18 runs (36 atoms): 36 to 2,346 s each on 4 vCPUs (AMD EPYC, Intel Xeon).", "relaxations with a learned potential, and not DFT (36 atoms): 8 s on one shared H100.", "relaxations with the learned potential PET-MAD, and not DFT (36 atoms): 75 s on 16 vCPUs (AMD EPYC).", "r²SCAN+rVV10 single point in our DFT code, 7 runs (108 atoms): 29 to 125 s each on 16 vCPUs (AMD EPYC, Intel Xeon).", "r²SCAN+rVV10 relaxation in our DFT code, 7 runs (108 atoms): 119 to 278 s each on 16 vCPUs (AMD EPYC).", "HSE06 single point in our DFT code (108 atoms): 15 s on one H200.", "HSE06 relaxation in our DFT code, 14 runs (108 atoms): 16 to 37 s each on one H200.", "HSE06 search for a lower electronic state in our DFT code, 4 runs (108 atoms): 38 to 39 s each on one H200.", "r²SCAN+rVV10 search for a lower electronic state in our DFT code, 5 runs (108 atoms): 185 to 248 s each on 16 vCPUs (AMD EPYC).", "screened hybrid single point in our DFT code (108 atoms): 24 s on one H100.", "screened hybrid single point with a search for a lower electronic state in our DFT code, 5 runs (108 atoms): 67 to 109 s each on one H200.", "rev-vdW-DF2 single point in our DFT code (108 atoms): 21 s on 16 vCPUs (AMD EPYC).", "rev-vdW-DF2 relaxation with a search for a lower electronic state in our DFT code, 5 runs (108 atoms): 134 to 242 s each on 16 vCPUs (AMD EPYC).", "r²SCAN+rVV10 spin–orbit single point in our DFT code (108 atoms): 16 s on one H200.", "r²SCAN+rVV10 spin–orbit single point with a search for a lower electronic state in our DFT code, 4 runs (108 atoms): 22 to 31 s each on one H200.", "HSE06 search for a lower electronic state in our DFT code (108 atoms): 27 s on one H100.", "r²SCAN+rVV10 spin–orbit single point with a search for a lower electronic state in our DFT code (108 atoms): 25 s on one H100."]}